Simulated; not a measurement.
{"formula": "Rh6Sn5B2", "space_group": "P-62m", "property": "Seebeck coefficient against doping and temperature", "of": {"carriers": "electrons"}, "method": {"name": "Boltzmann equation at a constant relaxation time, on HSE06's bands with spin–orbit coupling, as our own script fitted them to its levels and r²SCAN's", "program": "The DFT code and BoltzTraP2 26.3.1", "known_error": "In our tests on five undoped semimetals at 300 K, it had the wrong sign in two, and missed the measured coefficients by 8 to 79 μV/K, while it gave another, Fe₂VAl, a false gap of about 1 eV. In later tests with the DFT code on ScAs and WSi₂, whose bands overlap by over 1 eV, it had the right signs, and missed their small coefficients by up to 7 μV/K. Our only test on a doped crystal whose bands overlap by over 0.1 eV in r²SCAN was Cu₃SbSe₄, which is really a semiconductor, and there it missed measured coefficients by up to 370 μV/K."}, "notes": ["Each mass is that of one parabolic band with as many electrons and the same conductivity or Seebeck coefficient. Those are of the electrons alone, and count the undoped crystal's own among them.", "The values without an axis are for grains of all orientations side by side.", "While one sign of carrier conducts, the coefficient depends on how the relaxation time changes with energy, and not on its length. The second set of values has scattering in proportion to the density of states, which in doped crystals missed measurements by more, nearly always falling short, and sometimes had the wrong sign. Among undoped semimetals it had the measured sign in CoSi, NbP, NbAs, TaAs and ScAs, but on r²SCAN's bands not in Fe₂VAl.", "Doping only moves the Fermi level in the static crystal's bands, which is crude at 10²¹ per cm³. Phonon drag and polarons are left out, and whether the crystal can be so doped or so heated isn't calculated."], "caution": "Some of these results are doubtful; see the notes after them.", "structure": {"cell": {"a": 6.603, "c": 5.582}, "sites": [["Rh", "6i", 0.2523, 0, 0.2471], ["Sn", "2c", "1/3", "2/3", 0], ["Sn", "3g", 0.5971, 0, 0.5], ["B", "1a", 0, 0, 0], ["B", "1b", 0, 0, 0.5]], "relaxed_in": "r²SCAN", "starting_structure": "a measured one from the Crystallography Open Database"}, "values": {"net_doping_per_cm3": [1e+18, 1e+19, 1e+20, 1e+21], "seebeck_coefficient_microvolt_per_K": {"300 K": [5, 5, 4, -1], "600 K": [6, 6, 5, -1], "900 K": [4, 4, 4, -2]}, "seebeck_coefficient_with_scattering_by_density_of_states_microvolt_per_K": {"300 K": [-1, -1, -1, 2], "600 K": [-1, -1, 0, 2], "900 K": [1, 1, 1, 4]}, "seebeck_coefficient_by_axis_microvolt_per_K": {"a": {"300 K": [0, 0, 0, -4], "600 K": [-2, -2, -3, -7], "900 K": [-7, -7, -7, -11]}, "c": {"300 K": [12, 12, 12, 3], "600 K": [19, 19, 18, 10], "900 K": [22, 22, 22, 15]}}, "conductivity_over_relaxation_time_1e18_per_ohm_m_s": {"300 K": [260, 260, 260, 260], "600 K": [270, 270, 270, 270], "900 K": [270, 270, 270, 270]}, "conductivity_over_relaxation_time_by_axis_1e18_per_ohm_m_s": {"a": {"300 K": [250, 250, 250, 250], "600 K": [250, 250, 250, 260], "900 K": [260, 260, 260, 260]}, "c": {"300 K": [300, 300, 290, 270], "600 K": [310, 300, 300, 280], "900 K": [310, 310, 310, 290]}}, "undoped_seebeck_coefficient_microvolt_per_K": {"300 K": 5, "600 K": 6, "900 K": 4}, "undoped_seebeck_coefficient_with_scattering_by_density_of_states_microvolt_per_K": {"300 K": -1, "600 K": -1, "900 K": 1}, "undoped_seebeck_coefficient_by_axis_microvolt_per_K": {"a": {"300 K": 0, "600 K": -2, "900 K": -7}, "c": {"300 K": 12, "600 K": 19, "900 K": 22}}, "undoped_conductivity_over_relaxation_time_1e18_per_ohm_m_s": {"300 K": 260, "600 K": 270, "900 K": 270}, "undoped_conductivity_over_relaxation_time_by_axis_1e18_per_ohm_m_s": {"a": {"300 K": 250, "600 K": 250, "900 K": 260}, "c": {"300 K": 300, "600 K": 310, "900 K": 310}}, "undoped_carriers_of_each_sign_per_cm3": {"300 K": 1.5e+21, "600 K": 1.6e+21, "900 K": 1.7e+21}, "fermi_level_above_the_conduction_band_bottom_eV": {"300 K": [0.48, 0.48, 0.49, 0.56], "600 K": [0.48, 0.48, 0.49, 0.56], "900 K": [0.48, 0.48, 0.49, 0.56]}, "conductivity_mass_in_electron_masses": {"300 K": [0.48, 0.48, 0.48, 0.48], "600 K": [0.48, 0.48, 0.48, 0.48], "900 K": [0.48, 0.48, 0.48, 0.48]}, "seebeck_mass_in_electron_masses": {"300 K": [1.2, 1.2, 1.2, 1.6], "600 K": [1.3, 1.3, 1.3, 1.5], "900 K": [1.3, 1.3, 1.3, 1.4]}, "highest_power_factor_over_relaxation_time_1e10_W_per_m_K2_s": {"300 K": 0.054, "600 K": 0.03, "900 K": 0.11}, "doping_at_that_power_factor_per_cm3": {"300 K": 1e+21, "600 K": 1e+21, "900 K": 1e+21}, "seebeck_coefficient_at_that_power_factor_microvolt_per_K": {"300 K": -1, "600 K": -1, "900 K": -2}, "overlap_of_these_bands_eV": 1.13}, "ground_state": {"method": "r²SCAN", "program": "dft", "energy_above_hull_meV_per_atom": 0, "magnetic_order": "none"}, "notes_on_the_results": {"notes": ["The bands are r²SCAN's, corrected by a fit to HSE06's own levels at 48 k-points. Near the edges the fit misses a point that is left out of it by about 10 meV, on average.", "The bands have an overlap of 1.13 eV, against an overlap of 0.96 eV in r²SCAN with spin–orbit coupling. A narrow gap or an overlap can change much with the method, and these results with it. HSE06 was made self-consistent on a thin k-mesh, which can widen a narrow gap by about 0.05 eV.", "Within 0.3 eV of their bottom, the conduction bands have minima at A (one valley), at A (one valley, 0.15 eV higher) and at Γ (one valley, 0.17 eV higher). Valleys with a barrier of under 15 meV between them count as one.", "BoltzTraP2 interpolated the bands from 645 k-points that symmetry leaves distinct, and misses further points in and around the overlap by about 11 meV.", "If the real crystal has a gap, even HSE06 may leave it too narrow or closed, since the structure was relaxed without one, which can move the bonds that set it.", "The undoped crystal's own electrons and holes change the coefficient by 10 μV/K or more up to 10²¹ per cm³ at 300 K, up to 10²¹ at 600 K and up to 10²¹ at 900 K, and the second set's often at heavier doping and lower temperature too. Those values, of which some even have their sign reversed, hang on the overlap, and on giving electrons and holes the same relaxation time.", "The undoped values hang on the overlap, and the coefficient above all on the assumption that electrons and holes have the same relaxation time. At 300 and 600 K the two sets disagree even in its sign, so the bands alone don't settle it.", "The highest power factor is sought among the dopings of 10¹⁷ to 10²¹ per cm³ that give the coefficient the carriers' own sign, and leave the Fermi level within 0.5 eV of the overlap. At 300, 600 and 900 K it is still rising at one of those limits. At 300, 600 and 900 K its coefficient is under 100 μV/K in size, so the carriers' own conduction of heat would leave a poor thermoelectric."]}, "run_times": {"this_property": ["r²SCAN+SOC single point with band energies, 12 runs (13 atoms, 392 k-points): from 26 s (bands at 6 k-points) to 99 s (bands at 84 k-points) on 16 vCPUs (AMD EPYC), summing to 15 min.", "Gaussian-process model of a hybrid's correction to the bands, 4 runs: 2 s each on 4 vCPUs (AMD EPYC), summing to 8 s.", "HSE06+SOC single point with band energies, 6 runs (13 atoms, 3×3×3 k-mesh, light settings): from 3.0 min (bands at 6 k-points) to 7.8 min (bands at 9 k-points) on 32 vCPUs (AMD EPYC), summing to 32 min.", "BoltzTraP2, band interpolation and Boltzmann transport (13 atoms, 28 bands, 645 irreducible k-points): 30 s on 4 vCPUs (AMD EPYC).", "BoltzTraP2, band interpolation and search for valleys (13 atoms, 28 bands, 645 irreducible k-points): 20 s on 4 vCPUs (AMD EPYC).", "Together these used 21 vCPU-hours."]}}